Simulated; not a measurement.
{"formula": "Li4GeS4", "space_group": "Pnma", "property": "relaxed structure and ground state", "method": {"name": "MS2", "program": "VASP 6.6.1", "in_general": "The crystal is relaxed with density functional theory in VASP, a plane-wave PAW code, using MS2, a meta-GGA functional, with spin. DFT starts from a learned potential's guess (PET-MAD or PET-OMat) where that lies near the starting structure, and from the starting structure too where the guess goes far. A few collinear magnetic orders are tried wherever a moment survives, and the relaxation keeps the starting symmetry unless such an order lowers it. All this is at 0 K, for perfectly ordered crystals, without zero-point energy, spin–orbit coupling, a Hubbard U or long-range dispersion forces. VASP gives the energies, forces and stresses, and our own optimiser moves the atoms and the cell, with the stress corrected for the finite cutoff. In our tests, runs on one structure settled in states up to 0.17 eV per atom apart, and volumes were up to 8% too small."}, "values": {"volume_Å3_per_atom": 18.32, "density_g_per_cm3": 2.3, "formation_energy_eV_per_atom": -1.181, "band_gap_eV": 3.08, "least_direct_gap_eV": 3.16, "magnetic_order": "none"}, "structure": {"cell": {"a": 13.94, "b": 7.7, "c": 6.146}, "sites": [["Li", "4a", 0, 0, 0], ["Li", "4c", 0.0875, 0.25, 0.3719], ["Li", "8d", 0.1774, 0.5017, 0.8164], ["Ge", "4c", 0.4112, 0.25, 0.8518], ["S", "4c", 0.0626, 0.25, 0.7682], ["S", "4c", 0.414, 0.25, 0.2106], ["S", "8d", 0.1565, 0.5134, 0.219]], "relaxed_in": "MS2", "starting_structure": "a measured one from the Crystallography Open Database", "before_relaxation": {"space_group": "Pnma", "cell": {"a": 14.034, "b": 7.755, "c": 6.15}, "sites": [["Li", "4a", 0, 0, 0], ["Li", "4c", 0.0873, 0.25, 0.3685], ["Li", "8d", 0.1768, 0.5027, 0.8003], ["Ge", "4c", 0.4108, 0.25, 0.8506], ["S", "4c", 0.061, 0.25, 0.7685], ["S", "4c", 0.4129, 0.25, 0.2034], ["S", "8d", 0.1572, 0.5149, 0.2242]]}}, "measured": ["Measured at an unlisted temperature: a = 14.034 Å, b = 7.755 Å and c = 6.150 Å (Solid State Ionics 154, 789, 2002; COD 1531922). The relaxed volume is 1.4% smaller. In the measured cell, the relaxed fractional coordinates put every atom within 0.10 Å of its measured place."], "notes_on_the_results": {"notes": ["Relaxed Li₄GeS₄: space group Pnma, 36 atoms in the primitive cell, 18.32 Å³ per atom, 2.30 g/cm³", "Neighbours: Li1 has 6 S (2 at 2.55, 2 at 2.57 and 2 at 2.88 Å) and 2 Li at 2.72 Å [LiS₆ octahedron, uneven bonds, angles 87 to 93°]. Li2 and Li3 have 4 S at 2.39 to 2.53 Å [LiS₄, with angles of 94 to 123°]. Ge has 4 S (3 at 2.21 and 1 at 2.24 Å) [GeS₄ tetrahedron]. S1 has 1 Ge at 2.24 Å and 5 Li (1 at 2.46, 2 at 2.53 and 2 at 2.55 Å). S2 has 1 Ge at 2.21 Å and 5 Li (2 at 2.39, 1 at 2.47 and 2 at 2.88 Å). S3 has 1 Ge at 2.21 Å and 4 Li at 2.40 to 2.57 Å. The shortest Li–Ge distance is 2.99 Å.", "Formation energy: −1.181 eV per atom, from bcc Li (space group Im-3m), Ge (space group Fd-3m) and orthorhombic S₈ (space group Fddd).", "Magnetism: no moments survive from a start with parallel spins.", "Band gap (MS2): 3.08 eV, indirect, from Γ to a point near k = (0, 0, 0.33). The least direct gap is 3.16 eV, at Γ. Here k is in the reciprocal axes of the conventional cell."]}, "run_times": {"this_calculation": ["The learned potential PET-MAD, first guess at the structure, which DFT may not use (36 atoms): 14 s on 4 vCPUs (Intel Xeon).", "VASP, MS2 single point, 2 runs (36 atoms): 5.4 min (8 k-points, spin-polarised, light settings) and 6.5 min (36 k-points) on 16 vCPUs (AMD EPYC).", "The learned potential PET-OMat, finite-difference Hessian to precondition DFT's relaxation (36 atoms): 8 s on 4 vCPUs (Intel Xeon).", "VASP, MS2 relaxation (36 atoms, 8 k-points, 3 steps): 10 min on 16 vCPUs (AMD EPYC).", "VASP, MS2 single point with band energies (36 atoms, 18 k-points, bands at 62 k-points): 26 min on 16 vCPUs (AMD EPYC).", "Together these used 13 vCPU-hours."]}}